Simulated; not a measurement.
{"formula": "Sr2CaPt4Sb3", "space_group": "P-4m2", "property": "electric field gradients and quadrupole couplings", "method": {"name": "r²SCAN", "program": "our DFT code", "known_error": "In our tests on 74 crystals, 83 quadrupole couplings of various elements lay typically 10% from the measured ones, and within 25% four times in five, though small ones can be far off."}, "notes": ["The gradients are for atoms at rest. Vzz is the tensor's principal value of largest size. A coupling is the size of eQVzz/h, for the isotope's tabulated quadrupole moment Q (Stone, IAEA, INDC(NDS)-0833, 2021). A site's number counts its element's sites in the structure's order. The gradients are calculated with harder PAW data than usual, which can change the gradients at elements other than Pt by about a tenth.", "Spin–orbit coupling is left out, which can move the gradients at and beside Pt and Sb. In our tests it moved some heavy elements' by next to nothing, and Bi's in Bi₂Se₃ by over half."], "caution": "Some of these results are doubtful; see the notes after them.", "structure": {"cell": {"a": 4.639, "c": 11.054}, "sites": [["Sr", "2g", 0, 0.5, 0.2702], ["Ca", "1a", 0, 0, 0], ["Pt", "1c", 0.5, 0.5, 0.5], ["Pt", "1d", 0, 0, 0.5], ["Pt", "2g", 0, 0.5, 0.8574], ["Sb", "1b", 0.5, 0.5, 0], ["Sb", "2g", 0, 0.5, 0.6227]], "relaxed_in": "r²SCAN", "starting_structure": "a calculated one from the Alexandria database"}, "values": {"sites": {"Sr": {"Vzz_1e21_V_per_m2": 1.82, "asymmetry": 0.23, "isotope": "87Sr", "quadrupole_coupling_size_MHz": 13.4, "highest_NQR_line_MHz": 2.23}, "Ca": {"Vzz_1e21_V_per_m2": 2.8, "asymmetry": 0.0, "isotope": "43Ca", "quadrupole_coupling_size_MHz": 2.76, "highest_NQR_line_MHz": 0.591}, "Sb1": {"Vzz_1e21_V_per_m2": 11.8, "asymmetry": 0.0, "isotope": "121Sb", "quadrupole_coupling_size_MHz": 155, "highest_NQR_line_MHz": 46.4}, "Sb2": {"Vzz_1e21_V_per_m2": -2.18, "asymmetry": 0.63, "isotope": "121Sb", "quadrupole_coupling_size_MHz": 28.7, "highest_NQR_line_MHz": 8.07}}}, "ground_state": {"method": "r²SCAN", "program": "our DFT code", "energy_above_hull_meV_per_atom": 88, "magnetic_order": "none"}, "notes_on_the_results": {"notes": ["At Pt1, a coarser mesh of k-points changes the gradient by 5%.", "At Pt2, a coarser mesh of k-points changes the gradient by 14%.", "By Löwdin's projections, Pt1's d orbitals hold 9.16 electrons, and dxy + dx²−y² − (dxz + dyz)/2 − dz² is +0.01, with z along the axis of Vzz; Pt2's d orbitals hold 9.16 electrons, and dxy + dx²−y² − (dxz + dyz)/2 − dz² is +0.02, with z along the axis of Vzz; Pt3's d orbitals hold 9.18 electrons, and dxy + dx²−y² − (dxz + dyz)/2 − dz² is −0.05, with z along the axis of Vzz. These counts move charge from anions to cations, so they compare only between sites with like neighbours, and to about 0.03 electron. A positive imbalance makes Vzz more positive, but uneven p orbitals, which aren't counted, often outweigh it.", "The gradient at Pt1, Pt2 and Pt3 is what is left of large parts that cancel. In our repeats of gradients over 0.3 × 10²¹ V/m² that passed our other checks, our DFT code's and VASP's sizes differed by over a quarter at 3 of 36 sites of Pd and 12 of 55 of Pt.", "At Sr, Ca, Sb1 and Sb2, a coarser mesh of k-points may change the gradient by up to a quarter, or by 0.04 × 10²¹ V/m² where it is small."]}, "run_times": {"this_property": ["Our DFT code, r²SCAN single point with electric field gradients (10 atoms, 1,620 k-points, 800 eV cutoff): 56 s on 16 vCPUs (AMD EPYC).", "Our DFT code, r²SCAN single point with electric field gradients (10 atoms, 768 k-points, 800 eV cutoff): 4.0 min on 4 vCPUs (Intel Xeon).", "Our DFT code, r²SCAN single point (10 atoms, 384 k-points): 68 s on 4 vCPUs (Intel Xeon).", "Together these used 35 vCPU-minutes."]}}